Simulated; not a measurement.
{"formula": "Cs4K2CuSi2O8", "space_group": "P4_2/mnm", "property": "electric field gradients and quadrupole couplings", "method": {"name": "r²SCAN+U (U = 3 eV on Cu)", "program": "dft", "known_error": "In our tests on 74 crystals, none a known magnet or with a U, 83 quadrupole couplings lay typically 10% from the measured ones, but small ones can be far off, and in four salts with nearly degenerate d orbitals Fe's Mössbauer splittings were mostly 1.6 to 3 times too large."}, "notes": ["The gradients are for atoms at rest. Vzz is the tensor's principal value of largest size. A coupling is the size of eQVzz/h, for the isotope's tabulated quadrupole moment Q (Stone, IAEA, INDC(NDS)-0833, 2021). A site's number counts its element's sites in the structure's order.", "The gradients are those of the magnetic state, whose order, uneven filling of the orbitals or slight distortion can give a site a gradient or an asymmetry that the structure's symmetry forbids. Where it makes a site's atoms differ, the largest is given. An NQR line leaves out the hyperfine field of that order, which would split it.", "The remaining notes are on the crystal's structure and ground state.", "In our tests on ten oxides and oxychlorides of divalent Cu, the gap in r²SCAN with a U missed measured ones by 0.4 eV on average, and was from 1.0 too narrow to 0.4 too wide.", "r²SCAN+U can choose the wrong magnetic order, or give one to a crystal that really has none."], "caution": "Some of these results are doubtful; see the notes after them.", "structure": {"cell": {"a": 10.468, "c": 6.106}, "sites": [["Cs", "8i", 0.1383, 0.6141, 0], ["K", "4f", 0.3973, 0.3973, 0], ["Cu", "2a", 0, 0, 0], ["Si", "4f", 0.1757, 0.1757, 0], ["O", "8i", 0.1478, 0.3286, 0], ["O", "8j", 0.1018, 0.1018, 0.2073]], "relaxed_in": "r²SCAN+U (U = 3 eV on Cu)", "starting_structure": "a measured one from the Crystallography Open Database"}, "values": {"sites": {"Cs": {"Vzz_1e21_V_per_m2": 12.2, "asymmetry": 0.11, "isotope": "133Cs", "quadrupole_coupling_size_MHz": 1.01, "highest_NQR_line_MHz": 0.216}, "K": {"Vzz_1e21_V_per_m2": -2.01, "asymmetry": 0.31, "isotope": "39K", "quadrupole_coupling_size_MHz": 2.94, "highest_NQR_line_MHz": 1.49}, "Cu": {"Vzz_1e21_V_per_m2": -4.13, "asymmetry": 0.56, "Vzz_axis": "at right angles to c", "isotope": "63Cu", "quadrupole_coupling_size_MHz": 22.0, "highest_NQR_line_MHz": 11.5}, "Si": {"Vzz_1e21_V_per_m2": 2.57, "asymmetry": 0.28}, "O1": {"Vzz_1e21_V_per_m2": 4.03, "asymmetry": 0.48, "isotope": "17O", "quadrupole_coupling_size_MHz": 2.5, "highest_NQR_line_MHz": 0.72}, "O2": {"Vzz_1e21_V_per_m2": -4.67, "asymmetry": 0.95, "isotope": "17O", "quadrupole_coupling_size_MHz": 2.89, "highest_NQR_line_MHz": 0.771}}}, "ground_state": {"method": "r²SCAN+U", "program": "dft", "energy_above_hull_meV_per_atom": 0, "magnetic_order": "ferromagnetic", "kind_of_order_is_decided_in_this_method": false}, "notes_on_the_results": {"notes": ["By Löwdin's projections, Cu's d orbitals hold 9.35 electrons, and dxy + dx²−y² − (dxz + dyz)/2 − dz² is −0.53, with z along the axis of Vzz. These counts move charge from anions to cations, so they compare only between sites with like neighbours, and to about 0.03 electron. A positive imbalance makes Vzz more positive, but uneven p orbitals, which aren't counted, often outweigh it.", "Where the asymmetry is near 1, Vzz's sign and axis say little.", "The remaining notes are on the crystal's structure and ground state.", "The magnetic order is undecided, since the lowest states are too close to rank with confidence.", "The gap depends on the order: in r²SCAN+U and on the same k-points, another state, with opposed spins and no net moment, has a gap that is 0.06 eV wider.", "The electrons with a U may settle in several states, and this is the lowest that a search found in this cell."]}, "run_times": {"this_property": ["r²SCAN+U single point with electric field gradients (34 atoms, 72 k-points, spin-polarised): 30 s on 16 vCPUs (AMD EPYC).", "r²SCAN+U single point (34 atoms, 72 k-points, spin-polarised): 61 s on 16 vCPUs (AMD EPYC).", "Together these used 24 vCPU-minutes."]}}